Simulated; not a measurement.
{"subject": "Segregation of Sn to the coincidence interface of Cu(111) with Ti-terminated TiN(111)", "series": ["Guests at the coincidence interface of Cu(111) with Ti-terminated TiN(111), in which the guest changes", "Sn at the interfaces of Cu (fcc), in which the other material or the faces that meet changes"], "method": "Plane-wave PAW r²SCAN, at a cutoff of 510 eV, with no spin–orbit coupling, zero-point energy or entropy. The periodic cell has 147 sites and one guest for every 0.66 nm² of the interface, 8.8 Å from its images. Its size is fixed, and its second interface, whose atoms are held, is 14.7 Å away across the Cu. The learned potential PET-MAD proposed forms at the interface from 19 starts. r²SCAN relaxed 6 of those forms, mostly the likeliest to be lowest. The perfect crystal, in a cell of 108 sites, was searched likewise. The starts had the guest both on sites and in holes, and an atom that it replaces goes to the perfect crystal. A guest beside a vacancy wasn't tried, and a large one may lie lower there. Nor was it tried on the sites of the TiN or inside that, where it may lie lower. Relaxations ran to 0.015 eV/Å, looser than the program's default, on 6 k-points with a Gaussian smearing of 0.25 eV. Each energy is a single point on 35 k-points, at a smearing of 0.15 eV, with a search for lower electronic states, extrapolated to no smearing. In those the program solves a few k-points and interpolates to the rest, which isn't its default, and the search's trials take a coarser mesh. The other cells' meshes are about as dense. The other methods are such single points on r²SCAN's lowest structures, scaled to their own volume of Cu: PBEsol (480 eV, lengths × 0.9964) and RPBE (480 eV, lengths × 1.0269). Neighbours are an element's atoms up to 1.25 times as far as its nearest. A Bader charge is left out where the program warned that the basins are ill-defined. A segregation energy is a form's energy less that of the guest's lowest form in the perfect crystal, so a negative one means that the interface binds it. Whether the guest would dissolve or precipitate isn't tested.", "known_errors": "In our tests on 6 cases at interfaces, twice the area moved the lowest segregation energy by 0.04 eV on average (8% of the mean size, and at most 0.11 eV), and the change in the work of separation by 0.07 eV on average (8% of the mean size, and at most 0.18 eV). Harder searches on other potentials found a form over 0.05 eV lower, in the bulk or at the interface, in none of 20 random cases, and on the faces in 4 of 20. None of those tests had a compound wire or SiO2. ", "lab_check": "Too few measurements could be compared to pass or fail our segregation energies at interfaces. Against the only one, a loosely measured enthalpy at Al's interface with Al₂O₃, r²SCAN bound the guest too weakly, by 57% of the measured size.", "clean_interface": {"method": "r²SCAN", "surface_cells_of_wire_and_partner": [4, 3], "angle_between_their_shortest_lattice_vectors_deg": 30.0, "wire_strain_percent": 0, "partner_principal_strains_percent": [-2.4, -2.4], "wire_thickness_A": 14.7, "partner_thickness_A": 9.6, "wire_atoms_in_a_full_layer": 12, "wire_atoms_added_at_the_interface": 0, "wires_outer_layers": [{"atoms": 12, "spacing_from_the_partners_first_layer_A": 2.27}], "pairs_across_the_interface": {"Cu-N": {"shortest_A": 3.52}, "Cu-Ti": {"shortest_A": 2.5, "within_3.5_A": {"pairs_per_nm2": 54.2, "mean_A": 2.87}}}, "work_of_separation_J_m2": 3.65, "work_of_parting_one_layer_within_the_wire_J_m2": 3.0, "found_by": "learned potentials' searches over translations and the number of the wire's atoms, with the lowest forms relaxed in r²SCAN. The orientation and termination were chosen, and the interface was kept sharp."}, "in_the_perfect_crystal": [{"form": "in place of Cu", "r²SCAN": {"site_without_the_guest": {"neighbours": "12 Cu at a mean 2.53 Å", "Voronoi_volume_A3": 11.4}, "guest_to_neighbours_A": {"Cu": [2.62, 2.62, 2.62, 2.62, 2.62, 2.62, 2.62, 2.62, 2.62, 2.62, 2.62, 2.62]}, "guest_Voronoi_volume_A3": 12.7, "largest_move_of_the_host_A": 0.09, "guest_Bader_charge_e": 0.35, "guest_Hirshfeld_moment_muB": 0.0}, "PBEsol": {"guest_Hirshfeld_moment_muB": 0.0}, "RPBE": {"guest_Hirshfeld_moment_muB": 0.0}}], "at_the_interface": [{"form": "in place of Cu, 1.1 Å from the plane", "such_places_per_nm2": 4.52, "r²SCAN": {"site_without_the_guest": {"neighbours": "9 Cu at a mean 2.55 Å and 3 Ti at a mean 2.75 Å", "Voronoi_volume_A3": 12.3}, "guest_to_neighbours_A": {"Cu": [2.51, 2.51, 2.52, 2.65, 2.65, 2.65, 2.7, 2.7, 2.71], "Ti": [2.84, 2.85, 2.85]}, "guest_Voronoi_volume_A3": 13.5, "largest_move_of_the_host_A": 0.14, "guest_Bader_charge_e": -0.22, "guest_Hirshfeld_moment_muB": 0.0, "segregation_energy_eV": -0.36}, "PBEsol": {"guest_Hirshfeld_moment_muB": 0.0}, "RPBE": {"guest_Hirshfeld_moment_muB": 0.0}}, {"form": "in place of Cu, 1.2 Å from the plane (the roomiest site)", "such_places_per_nm2": 13.55, "r²SCAN": {"site_without_the_guest": {"neighbours": "9 Cu at a mean 2.54 Å and 2 Ti at a mean 2.81 Å", "Voronoi_volume_A3": 12.5}, "guest_to_neighbours_A": {"Cu": [2.49, 2.57, 2.62, 2.62, 2.64, 2.66, 2.67, 2.69, 2.7], "Ti": [2.66, 3.04, 3.05]}, "guest_Voronoi_volume_A3": 13.7, "largest_move_of_the_host_A": 0.25, "guest_Hirshfeld_moment_muB": 0.0, "segregation_energy_eV": -0.28}}, {"form": "in place of Cu, 3.2 Å from the plane", "such_places_per_nm2": 13.55, "r²SCAN": {"site_without_the_guest": {"neighbours": "12 Cu at a mean 2.54 Å", "Voronoi_volume_A3": 11.5}, "guest_to_neighbours_A": {"Cu": [2.57, 2.59, 2.59, 2.6, 2.61, 2.62, 2.62, 2.63, 2.64, 2.66, 2.67, 2.68]}, "guest_Voronoi_volume_A3": 12.7, "largest_move_of_the_host_A": 0.15, "guest_Bader_charge_e": 0.33, "guest_Hirshfeld_moment_muB": 0.0, "segregation_energy_eV": -0.09}}, {"form": "in place of Cu, 3.2 Å from the plane (the tightest site)", "such_places_per_nm2": 4.52, "r²SCAN": {"site_without_the_guest": {"neighbours": "12 Cu at a mean 2.53 Å", "Voronoi_volume_A3": 11.4}, "guest_to_neighbours_A": {"Cu": [2.58, 2.58, 2.58, 2.62, 2.62, 2.63, 2.63, 2.63, 2.64, 2.64, 2.64, 2.64]}, "guest_Voronoi_volume_A3": 12.7, "largest_move_of_the_host_A": 0.13, "guest_Bader_charge_e": 0.33, "guest_Hirshfeld_moment_muB": 0.0, "segregation_energy_eV": -0.02}}, {"form": "interstitial, 1.1 Å from the plane", "such_places_per_nm2": 4.52, "r²SCAN": {"nearest_site_of_the_clean_cell_A": 1.46, "guest_to_neighbours_A": {"Cu": [2.44, 2.46, 2.46, 2.46, 2.6, 2.6, 2.61], "Ti": [2.87, 2.87, 2.87]}, "guest_Voronoi_volume_A3": 13.5, "largest_move_of_the_host_A": 1.04, "guest_Bader_charge_e": -0.04, "guest_Hirshfeld_moment_muB": 0.0, "segregation_energy_eV": 0.94}}, {"form": "interstitial, 1.1 Å from the plane", "such_places_per_nm2": 4.52, "r²SCAN": {"nearest_site_of_the_clean_cell_A": 1.46, "guest_to_neighbours_A": {"Cu": [2.43, 2.44, 2.44, 2.61, 2.61, 2.62, 2.65, 2.65, 2.65], "Ti": [2.87, 2.87, 2.88]}, "guest_Voronoi_volume_A3": 12.8, "largest_move_of_the_host_A": 1.02, "guest_Bader_charge_e": -0.11, "guest_Hirshfeld_moment_muB": 0.0, "segregation_energy_eV": 0.95}}], "lowest_form": {"segregation_energy_eV": {"r²SCAN": -0.36, "PBEsol": -0.38, "RPBE": -0.41}, "agreement": "The methods agree on the sign. In r²SCAN, PBEsol and RPBE the interface binds the guest. They span 0.05 eV, or 12% of the largest."}, "cohesion": {"method": "The cell is parted between its two materials by 13 Å of vacuum, with a dipole correction, and relaxed. The change in the work of separation is the guest's energy on the faces less that in its lowest form at the interface (Rice and Wang's measure), so a positive one strengthens it and a negative one embrittles it. This is ideal brittle parting, with no plasticity, and it matters only as far as the guest gathers there. r²SCAN relaxed 3 of the potential's forms on the faces. The two materials stay joined at the cell's second interface.", "lab_check": "This sort missed its lab check, of the sign of a guest's effect on adhesion. With the guest in the lowest form that counted on either face, r²SCAN (in some cases r²SCAN+rVV10) had the right sign in 12 of 13 cases where it lowers a measured adhesion, and in 6 of 11 where it raises one (3 of 11 before we found values on oxides' faces unsound, and stopped counting them). With the guest kept on the wire's face those were 9 of 13 and 9 of 11. Most of the measurements are loose, and a bare face can be far more reactive than a real one.", "doubts": ["Some of these results are doubtful; see the notes after them."], "with_the_guest_on_the_face_of_the_wire": {"form": "in place of Cu, 0.7 Å beyond the outermost plane of the face of Cu", "r²SCAN": {"site_without_the_guest": {"neighbours": "9 Cu at a mean 2.52 Å"}, "guest_off_that_site_A": 0.65, "guest_to_neighbours_A": {"Cu": [2.64, 2.64, 2.64, 2.64, 2.64, 2.64, 3.02, 3.02, 3.03]}, "largest_move_of_the_host_A": 0.06, "guest_Bader_charge_e": 0.22, "guest_Hirshfeld_moment_muB": 0.0, "change_in_work_function_eV": -0.11, "segregation_energy_eV": -1.51}, "PBEsol": {"guest_Hirshfeld_moment_muB": 0.0}, "RPBE": {"guest_Hirshfeld_moment_muB": 0.0}, "change_in_work_of_separation_eV_per_guest": {"r²SCAN": -1.15, "PBEsol": -1.05, "RPBE": -0.78}, "at_this_coverage": {"r²SCAN": {"J_m2": -0.28, "percent_of_the_clean_work": -7.6}}, "agreement": "The methods agree on the sign. In r²SCAN, PBEsol and RPBE it lowers the work of separation of the interface. They span 0.37 eV, or 32% of the largest."}, "with_the_guest_on_the_face_of_the_other_material": {"form": "added, 2.3 Å beyond the outermost plane of the face of TiN", "r²SCAN": {"guest_to_neighbours_A": {"Ti": [2.84, 2.84, 2.85], "N": [3.84, 3.84, 3.84]}, "largest_move_of_the_host_A": 0.02, "guest_Bader_charge_e": -0.79, "guest_Hirshfeld_moment_muB": 0.29, "change_in_work_function_eV": 0.16, "segregation_energy_eV": -1.43}, "PBEsol": {"guest_Hirshfeld_moment_muB": 0.05}, "RPBE": {"guest_Hirshfeld_moment_muB": 0.13}, "change_in_work_of_separation_eV_per_guest": {"r²SCAN": -1.08, "PBEsol": -0.92, "RPBE": -0.94}, "at_this_coverage": {"r²SCAN": {"J_m2": -0.26, "percent_of_the_clean_work": -7.1}}, "agreement": "The methods agree on the sign. In r²SCAN, PBEsol and RPBE it lowers the work of this parting, which isn't the easiest. They span 0.16 eV, or 15% of the largest."}, "notes_on_the_results": {"doubts": ["In r²SCAN, PBEsol and RPBE, on the faces, the cell without the guest is magnetic, and the guest can change its moments.", "The clean Cu parts more easily within itself, so this isn't where the joint would break, and its own atoms may also gain by staying on the other face."]}}, "structure": {"about": "The lowest form at the interface, relaxed in r²SCAN, in Å, from the guest outwards. The interface is normal to z.", "cell": [[7.585, 4.379, 0.0], [-7.585, 4.379, 0.0], [0.0, 0.0, 24.258]], "atoms": "Sn 0.00 0.00 0.00; Cu -2.51 0.03 -0.07; Cu 1.24 -2.18 -0.08; Cu 1.28 2.16 -0.08; Cu -0.03 -1.49 -2.19; Cu -1.28 0.77 -2.19; Cu 1.30 0.73 -2.19; Cu 2.70 0.00 -0.02; Cu -1.35 -2.34 -0.03; Cu -1.34 2.35 -0.03; Ti 1.65 0.00 2.30; Ti -0.86 1.45 2.30; Ti -0.86 -1.45 2.30; Cu -2.53 -1.46 -2.14; Cu 2.53 -1.46 -2.14; Cu 0.00 2.92 -2.14; N 0.83 1.47 3.43; N 0.83 -1.47 3.43; N -1.72 0.00 3.43; Ti 1.68 2.95 2.27; Ti 1.68 -2.95 2.27; Ti -3.43 0.00 2.27; Cu -3.83 -2.07 -0.05; Cu -3.86 2.09 -0.05; Cu -3.80 0.71 -2.14; Cu 3.82 0.76 -2.11; Cu 1.26 -0.73 -4.22; Cu 0.00 1.46 -4.22; Cu -1.27 -0.72 -4.22; Ti -0.02 0.00 4.66; N 3.35 0.00 3.43; N -1.71 -2.92 3.43; N -1.71 2.92 3.43; Ti 4.21 1.43 2.26; Ti 4.21 -1.43 2.26; Cu 5.05 0.00 0.05; Cu -5.06 0.00 0.06; Cu 2.54 1.47 -4.20; Cu -0.01 -2.93 -4.20; Cu -2.55 1.47 -4.20; Ti 2.51 1.46 4.65; Ti 2.51 -1.46 4.65; Ti -0.02 -2.92 4.65; Ti -0.02 2.92 4.65; Ti -2.55 1.46 4.65; Ti -2.55 -1.46 4.65; Cu 5.02 -1.44 -2.12; N -4.23 1.47 3.42; N -4.23 -1.47 3.42; Cu -5.07 -1.44 -2.14; Cu 3.78 -0.71 -4.18; Cu -2.52 -2.92 -4.18; Cu -1.28 3.64 -4.18; Cu 2.52 -2.92 -4.19; Cu 1.26 3.65 -4.20; Cu -3.79 -0.72 -4.20; N 1.66 0.00 5.92; N -0.87 -1.46 5.92; N -0.87 1.46 5.92; Cu -0.01 0.00 -6.27; Cu -6.30 0.73 -2.14; Cu 6.33 0.69 -2.12; Cu 2.52 0.00 -6.26; Cu 1.25 -2.19 -6.26; Cu 1.26 2.19 -6.26; Cu -1.27 -2.19 -6.26; Cu -1.28 2.19 -6.26; Cu -2.54 0.00 -6.26; N 1.66 -2.92 5.92; N 1.66 2.92 5.92; N -3.39 0.00 5.92; Ti 5.04 0.00 4.65; Ti -5.08 0.00 4.65; Ti 6.69 0.00 2.26; Ti 0.82 -1.46 7.19; Ti 0.82 1.47 7.19; Ti -1.71 0.00 7.19; N 4.19 1.46 5.92; N 4.19 -1.46 5.92; Cu -7.46 -0.01 -0.04; N -6.78 0.00 3.43; Cu 3.78 -2.18 -6.25; Cu -3.80 -2.19 -6.25; Ti 3.34 0.00 7.19; Ti -1.71 -2.91 7.19; Ti -1.71 2.92 7.19; Cu 5.05 0.00 -6.24; Cu -5.07 0.00 -6.25; N -0.02 0.00 8.38; Cu 1.25 0.74 -8.31; Cu -0.01 -1.46 -8.31; Cu -1.28 0.73 -8.31; Ti -4.23 -1.46 7.19; Ti -4.23 1.47 7.19; Cu 2.51 -1.46 -8.31; Cu -0.01 2.92 -8.31; Cu -2.54 -1.46 -8.31; N 2.51 -1.46 8.42; N 2.51 1.46 8.42; N -0.02 -2.92 8.42; N -0.02 2.92 8.42; N -2.55 -1.46 8.42; N -2.55 1.46 8.42; N 6.72 0.00 5.92; Cu 3.78 0.73 -8.30; Cu 1.24 -3.66 -8.30; Cu 2.52 2.92 -8.30; Cu -3.81 0.74 -8.30; Ti 1.63 0.00 9.56; Ti -0.85 -1.43 9.56; Ti -0.85 1.44 9.56; N 5.03 0.00 8.38; N -5.08 0.00 8.38; Cu 7.57 -0.01 -6.25; Cu 5.05 -1.46 -8.30; Ti -6.77 0.00 7.19; Ti 1.68 -2.94 9.56; Ti 1.68 2.95 9.56; Ti -3.42 0.00 9.56; Cu 6.30 0.73 -8.30; Cu 1.26 -0.70 -10.36; Cu -0.05 1.45 -10.36; Cu -1.26 -0.75 -10.36; Ti 4.21 -1.43 9.56; Ti 4.21 1.44 9.56; Cu 2.51 1.46 -10.36; Cu -0.02 -2.92 -10.36; Cu -2.55 1.46 -10.36; Cu 2.48 -2.93 -10.36; Cu 1.27 3.63 -10.36; Cu -3.80 -0.70 -10.36; Cu 3.80 -0.75 -10.36; Cu 5.01 1.45 -10.36; Ti 6.69 0.00 9.56; Cu -0.02 0.00 11.77; Cu 1.17 -2.07 11.84; Cu 1.18 2.07 11.84; Cu -2.42 0.01 11.84; Cu 2.64 0.01 11.84; Cu -1.35 -2.31 11.84; Cu -1.36 2.31 11.84; Cu 6.31 -0.70 -10.36; Cu -3.88 2.07 11.84; Cu -3.89 -2.07 11.84; Cu 5.03 0.00 11.77; Cu -5.08 0.00 11.77; Cu -7.47 0.01 11.84"}, "run_times": ["relaxations with the learned potential PET-MAD, which propose the guest's sites, 3 runs (108 to 147 atoms): 125 to 191 s each on 16 vCPUs (AMD EPYC, Intel Xeon).", "r²SCAN relaxation, 14 runs (108 to 148 atoms): 95 to 1,087 s each on 8 vCPUs (AMD EPYC, Intel Xeon).", "r²SCAN single point, with a search for lower electronic states, in the DFT code, 4 runs (108 to 147 atoms): 36 to 241 s each on one H200.", "r²SCAN single point, with a search for lower electronic states, in the DFT code, 7 runs (108 to 148 atoms): 709 to 1,423 s each on 16 vCPUs (AMD EPYC, Intel Xeon).", "PBEsol stresses of the perfect crystal, for its lattice, in the DFT code (1 atoms): 4 s on 16 vCPUs (AMD EPYC).", "PBEsol single point, with a search for lower electronic states, in the DFT code (108 atoms): 389 s on 16 vCPUs (AMD EPYC).", "PBEsol single point, with a search for lower electronic states, in the DFT code, 5 runs (108 to 147 atoms): 22 to 71 s each on one H200.", "RPBE stresses of the perfect crystal, for its lattice, in the DFT code (1 atoms): 5 s on 16 vCPUs (AMD EPYC).", "RPBE single point, with a search for lower electronic states, in the DFT code (108 atoms): 456 s on 16 vCPUs (AMD EPYC).", "RPBE single point, with a search for lower electronic states, in the DFT code (108 atoms): 30 s on one H100.", "RPBE single point, with a search for lower electronic states, in the DFT code, 4 runs (147 atoms): 28 to 65 s each on one H200.", "r²SCAN relaxation (147 atoms): 54 s on one H100.", "r²SCAN relaxation, in which at least one calculation stopped for want of memory: 1,303 s on 16 vCPUs (Intel Xeon).", "r²SCAN relaxation (148 atoms): 1,614 s on 32 vCPUs (AMD EPYC).", "r²SCAN relaxation, 3 runs (147 atoms): 28 to 38 s each on one H200.", "r²SCAN single point, with a search for lower electronic states, in the DFT code (148 atoms): 3,285 s on 32 vCPUs (Intel Xeon).", "PBEsol single point, with a search for lower electronic states, in the DFT code (148 atoms): 80 s on one H100.", "RPBE single point, with a search for lower electronic states, in the DFT code (148 atoms): 1,765 s on 32 vCPUs (Intel Xeon)."]}